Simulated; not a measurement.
{"series": "decomposition of an adsorbed fragment, as the strain changes (reaction: SiH₂* → SiH* + H*; crystal: Si; face: (001)-2×1; cover of the other sites: none; bridging the two atoms of one dimer (Si and Si))", "what_changes": "the strain", "about": "These values are gathered from the members' own records, and the series may have further members that aren't given here. A pair of members is compared in the methods that have both. The methods disagree on it if two put it in opposite orders, each by more than any stated margin, and it's otherwise too close to tell if one is within that margin. Signs are counted likewise. A percentage is null where the mean size is within the margin. Agreement between methods doesn't show that they're right.", "quantities": [{"quantity": "the barrier from the lowest earlier minimum on the surface to the saddle, in eV", "methods_and_checks": ["Plane-wave PAW DFT on slabs in the DFT code, with no zero-point terms. A learned potential proposed the structures, r²SCAN+rVV10 converged them, and any other method is a single point on those. This sort of step missed our check against measurements. Against a barrier that we estimated from the measured lifetime of SiH₃ on Si(001) and an assumed prefactor, with zero-point terms added and the lowest of our mechanisms, r²SCAN+rVV10 was 0.34 eV too low (36% of its size). On the same structures the error was 0.34 eV (37%) in HSE06-D3(BJ), 0.53 eV (56%) in rev-vdW-DF2, 0.40 eV (43%) in RPBE. RPBE has no dispersion term, so can put a state that dispersion binds, as it does a large adsorbed molecule, far too high. The methods' agreement is therefore also counted without it."], "members": [{"member": "strained by −3.0% in its plane", "note": "Its own record lists a doubt.", "r²SCAN+rVV10": 1.07, "HSE06-D3(BJ)": 1.18, "rev-vdW-DF2": 0.99, "RPBE": 1.03}, {"member": "strained by −1.5% in its plane", "note": "Its own record lists a doubt.", "r²SCAN+rVV10": 1.08, "HSE06-D3(BJ)": 1.19, "rev-vdW-DF2": 1.0, "RPBE": 1.04}, {"member": "none", "note": "Its own record lists a doubt.", "r²SCAN+rVV10": 1.1, "HSE06-D3(BJ)": 1.21, "rev-vdW-DF2": 1.02, "RPBE": 1.05}, {"member": "strained by +1.5% in its plane", "note": "Its own record lists a doubt.", "r²SCAN+rVV10": 1.11, "HSE06-D3(BJ)": 1.22, "rev-vdW-DF2": 1.01, "RPBE": 1.05}, {"member": "strained by +3.0% in its plane", "note": "Its own record lists a doubt. In one of its states a bare dimer is flat, and the methods disagree on what that costs.", "r²SCAN+rVV10": 1.13, "HSE06-D3(BJ)": 1.25, "rev-vdW-DF2": 1.07, "RPBE": 1.15}], "agreement": {"margin": 0.03, "all methods but RPBE": {"on_each_member's_sign": {"agree": 5, "disagree": 0}, "on_each_pair's_order": {"agree": 2, "disagree": 0, "too_close_to_tell": 8}}, "all methods": {"on_each_member's_sign": {"agree": 5, "disagree": 0}, "on_each_pair's_order": {"agree": 2, "disagree": 0, "too_close_to_tell": 8}}, "HSE06-D3(BJ) against r²SCAN+rVV10": {"on_each_member's_sign": {"agree": 5, "disagree": 0}, "on_each_pair's_order": {"agree": 3, "disagree": 0, "too_close_to_tell": 7}, "mean_difference": 0.112, "mean_absolute_difference_as_percent_of_the_mean_size": 10.2, "mean_absolute_difference_in_changes_between_members_as_percent_of_their_mean_size": null}, "rev-vdW-DF2 against r²SCAN+rVV10": {"on_each_member's_sign": {"agree": 5, "disagree": 0}, "on_each_pair's_order": {"agree": 2, "disagree": 0, "too_close_to_tell": 8}, "mean_difference": -0.08, "mean_absolute_difference_as_percent_of_the_mean_size": 7.3, "mean_absolute_difference_in_changes_between_members_as_percent_of_their_mean_size": null}, "RPBE against r²SCAN+rVV10": {"on_each_member's_sign": {"agree": 5, "disagree": 0}, "on_each_pair's_order": {"agree": 2, "disagree": 0, "too_close_to_tell": 8}, "mean_difference": -0.034, "mean_absolute_difference_as_percent_of_the_mean_size": 3.8, "mean_absolute_difference_in_changes_between_members_as_percent_of_their_mean_size": null}}}, {"quantity": "the largest rise on the whole way from the reactants to the products, any desorption included, in eV", "methods_and_checks": ["Plane-wave PAW DFT on slabs in the DFT code, with no zero-point terms. A learned potential proposed the structures, r²SCAN+rVV10 converged them, and any other method is a single point on those. This sort of step missed our check against measurements. Against a barrier that we estimated from the measured lifetime of SiH₃ on Si(001) and an assumed prefactor, with zero-point terms added and the lowest of our mechanisms, r²SCAN+rVV10 was 0.34 eV too low (36% of its size). On the same structures the error was 0.34 eV (37%) in HSE06-D3(BJ), 0.53 eV (56%) in rev-vdW-DF2, 0.40 eV (43%) in RPBE. RPBE has no dispersion term, so can put a state that dispersion binds, as it does a large adsorbed molecule, far too high. The methods' agreement is therefore also counted without it."], "members": [{"member": "strained by −3.0% in its plane", "note": "Its own record lists a doubt.", "r²SCAN+rVV10": 1.07, "HSE06-D3(BJ)": 1.18, "rev-vdW-DF2": 0.99, "RPBE": 1.03}, {"member": "strained by −1.5% in its plane", "note": "Its own record lists a doubt.", "r²SCAN+rVV10": 1.08, "HSE06-D3(BJ)": 1.19, "rev-vdW-DF2": 1.0, "RPBE": 1.04}, {"member": "none", "note": "Its own record lists a doubt.", "r²SCAN+rVV10": 1.1, "HSE06-D3(BJ)": 1.21, "rev-vdW-DF2": 1.02, "RPBE": 1.05}, {"member": "strained by +1.5% in its plane", "note": "Its own record lists a doubt.", "r²SCAN+rVV10": 1.11, "HSE06-D3(BJ)": 1.22, "rev-vdW-DF2": 1.01, "RPBE": 1.05}, {"member": "strained by +3.0% in its plane", "note": "Its own record lists a doubt. In one of its states a bare dimer is flat, and the methods disagree on what that costs.", "r²SCAN+rVV10": 1.13, "HSE06-D3(BJ)": 1.25, "rev-vdW-DF2": 1.07, "RPBE": 1.15}], "agreement": {"margin": 0.03, "all methods but RPBE": {"on_each_member's_sign": {"agree": 5, "disagree": 0}, "on_each_pair's_order": {"agree": 2, "disagree": 0, "too_close_to_tell": 8}}, "all methods": {"on_each_member's_sign": {"agree": 5, "disagree": 0}, "on_each_pair's_order": {"agree": 2, "disagree": 0, "too_close_to_tell": 8}}, "HSE06-D3(BJ) against r²SCAN+rVV10": {"on_each_member's_sign": {"agree": 5, "disagree": 0}, "on_each_pair's_order": {"agree": 3, "disagree": 0, "too_close_to_tell": 7}, "mean_difference": 0.112, "mean_absolute_difference_as_percent_of_the_mean_size": 10.2, "mean_absolute_difference_in_changes_between_members_as_percent_of_their_mean_size": null}, "rev-vdW-DF2 against r²SCAN+rVV10": {"on_each_member's_sign": {"agree": 5, "disagree": 0}, "on_each_pair's_order": {"agree": 2, "disagree": 0, "too_close_to_tell": 8}, "mean_difference": -0.08, "mean_absolute_difference_as_percent_of_the_mean_size": 7.3, "mean_absolute_difference_in_changes_between_members_as_percent_of_their_mean_size": null}, "RPBE against r²SCAN+rVV10": {"on_each_member's_sign": {"agree": 5, "disagree": 0}, "on_each_pair's_order": {"agree": 2, "disagree": 0, "too_close_to_tell": 8}, "mean_difference": -0.034, "mean_absolute_difference_as_percent_of_the_mean_size": 3.8, "mean_absolute_difference_in_changes_between_members_as_percent_of_their_mean_size": null}}}, {"quantity": "the reaction energy, in eV", "methods_and_checks": ["Plane-wave PAW DFT on slabs in the DFT code, with no zero-point terms. A learned potential proposed the structures, r²SCAN+rVV10 converged them, and any other method is a single point on those. This sort of step missed our check against measurements. Against a barrier that we estimated from the measured lifetime of SiH₃ on Si(001) and an assumed prefactor, with zero-point terms added and the lowest of our mechanisms, r²SCAN+rVV10 was 0.34 eV too low (36% of its size). On the same structures the error was 0.34 eV (37%) in HSE06-D3(BJ), 0.53 eV (56%) in rev-vdW-DF2, 0.40 eV (43%) in RPBE. RPBE has no dispersion term, so can put a state that dispersion binds, as it does a large adsorbed molecule, far too high. The methods' agreement is therefore also counted without it."], "members": [{"member": "strained by −3.0% in its plane", "note": "Its own record lists a doubt.", "r²SCAN+rVV10": 0.05, "HSE06-D3(BJ)": 0.13, "rev-vdW-DF2": 0.05, "RPBE": 0.1}, {"member": "strained by −1.5% in its plane", "note": "Its own record lists a doubt.", "r²SCAN+rVV10": 0.09, "HSE06-D3(BJ)": 0.16, "rev-vdW-DF2": 0.19, "RPBE": 0.23}, {"member": "none", "note": "Its own record lists a doubt.", "r²SCAN+rVV10": 0.07, "HSE06-D3(BJ)": 0.14, "rev-vdW-DF2": 0.17, "RPBE": 0.2}, {"member": "strained by +1.5% in its plane", "note": "Its own record lists a doubt.", "r²SCAN+rVV10": 0.05, "HSE06-D3(BJ)": 0.13, "rev-vdW-DF2": 0.15, "RPBE": 0.19}, {"member": "strained by +3.0% in its plane", "note": "Its own record lists a doubt. In one of its states a bare dimer is flat, and the methods disagree on what that costs.", "r²SCAN+rVV10": 0.03, "HSE06-D3(BJ)": 0.15, "rev-vdW-DF2": 0.23, "RPBE": 0.29}], "agreement": {"margin": 0.03, "all methods but RPBE": {"on_each_member's_sign": {"agree": 4, "disagree": 0, "too_close_to_tell": 1}, "on_each_pair's_order": {"agree": 0, "disagree": 2, "too_close_to_tell": 8}}, "all methods": {"on_each_member's_sign": {"agree": 4, "disagree": 0, "too_close_to_tell": 1}, "on_each_pair's_order": {"agree": 0, "disagree": 2, "too_close_to_tell": 8}}, "HSE06-D3(BJ) against r²SCAN+rVV10": {"on_each_member's_sign": {"agree": 4, "disagree": 0, "too_close_to_tell": 1}, "on_each_pair's_order": {"agree": 0, "disagree": 0, "too_close_to_tell": 10}, "mean_difference": 0.084, "mean_absolute_difference_as_percent_of_the_mean_size": 144.8, "mean_absolute_difference_in_changes_between_members_as_percent_of_their_mean_size": null}, "rev-vdW-DF2 against r²SCAN+rVV10": {"on_each_member's_sign": {"agree": 4, "disagree": 0, "too_close_to_tell": 1}, "on_each_pair's_order": {"agree": 2, "disagree": 2, "too_close_to_tell": 6}, "mean_difference": 0.1, "mean_absolute_difference_as_percent_of_the_mean_size": 172.4, "mean_absolute_difference_in_changes_between_members_as_percent_of_their_mean_size": null}, "RPBE against r²SCAN+rVV10": {"on_each_member's_sign": {"agree": 4, "disagree": 0, "too_close_to_tell": 1}, "on_each_pair's_order": {"agree": 2, "disagree": 2, "too_close_to_tell": 6}, "mean_difference": 0.144, "mean_absolute_difference_as_percent_of_the_mean_size": 248.3, "mean_absolute_difference_in_changes_between_members_as_percent_of_their_mean_size": null}}}]}